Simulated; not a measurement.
{"formula": "Ag4ZrSe4", "space_group": "I-42m", "property": "relaxed structure and formation energy", "method": {"name": "r²SCAN+rVV10", "program": "dft", "known_error": "On compounds with a large volume per atom in our tests, it missed measured formation enthalpies by 0.06 eV per atom and volumes by 1.7% on average. Its competing phases and elements may have used any of our builds. Put on one zero, their energies agreed within 0.13 meV per atom in nine of ten, but about one magnetic run in fifty ended in another state."}, "notes": ["A learned potential took the relaxation's first steps, and DFT finished it. No distortion of lower symmetry was looked for, except any that an order of spins or orbitals brings, so the crystal may be unstable against one.", "The hull is built from a list of measured and predicted phases of these elements, in the same method. Most of those were relaxed by a learned potential and then loosely by DFT, which in a few left the potential's cell as it was.", "In our tests the cohesive energies of 22 transition metals missed by 0.4 eV per atom on average, and a compound carries its elements' errors in proportion.", "A label such as Ag1 counts that element's sites, in the structure's order.", "The formation energy is relative to fcc Ag, ω-Zr (lower in r²SCAN+rVV10 than its usual form) and trigonal Se.", "Our list of phases has no other structure of this formula, so none was compared.", "r²SCAN+rVV10 puts Cu's and Ag's filled d levels too high, so such a compound's gap is typically 0.6 to 1.1 eV too narrow, and can close."], "values": {"formation_energy_eV_per_atom": -0.526, "energy_above_hull_meV_per_atom": 80, "cohesive_energy_eV_per_atom": 3.8, "band_gap_eV": 1.32, "gap_is_direct": false, "least_direct_gap_eV": 1.71, "density_g_per_cm3": 6.06, "volume_Å3_per_atom": 25.54, "magnetic_order": "none", "dimensions_of_bonding": 3, "is_polar": false, "nearest_neighbours_Å": {"Zr–Se": 2.56, "Ag–Se": 2.66}, "neighbours": {"Ag1": "4 Se at 2.66 Å and 2 Zr at 3.12 Å [AgSe₄ tetrahedron, angles 104 to 112°]", "Ag2": "4 Se at 2.66 Å and 1 Zr at 3.12 Å [AgSe₄ tetrahedron, angles 104 to 121°]", "Zr": "4 Se at 2.56 Å and 6 Ag at 3.12 Å [ZrSe₄ tetrahedron]", "Se": "1 Zr at 2.56 Å and 4 Ag at 2.66 Å"}, "lowest_mixture_of_other_formulas": [{"formula": "Ag2Se", "space_group": "P2_12_12_1", "share_of_atoms": 0.667, "formation_energy_eV_per_atom": -0.125, "structure_is_from": "the Materials Project"}, {"formula": "ZrSe2", "space_group": "P-3m1", "share_of_atoms": 0.333, "formation_energy_eV_per_atom": -1.57, "structure_is_from": "the Materials Project"}], "energy_above_that_mixture_meV_per_atom": 80}, "structure": {"cell": {"a": 6.235, "c": 11.824}, "sites": [["Ag", "4c", 0, 0.5, 0], ["Ag", "4e", 0, 0, 0.2642], ["Zr", "2a", 0, 0, 0], ["Se", "8i", 0.2375, 0.2375, 0.1251]], "relaxed_in": "r²SCAN+rVV10", "before_relaxation": {"source": "a calculated one from the Alexandria database", "space_group": "I-42m", "cell": {"a": 6.289, "c": 12.196}, "sites": [["Ag", "4c", 0, 0.5, 0], ["Ag", "4e", 0, 0, 0.2574], ["Zr", "2a", 0, 0, 0], ["Se", "8i", 0.2384, 0.2384, 0.1231]]}}, "notes_on_the_results": {"notes": ["Through its 4 Se, Ag1 shares edges with 2 Zr, and corners with 12 Ag (Ag–Se–Ag 104 to 112°). Through its 4 Se, Ag2 shares an edge with 1 Zr, and corners with 12 Ag (Ag–Se–Ag 104 to 112°) and 2 Zr. Through its 4 Se, Zr shares edges with 6 Ag, and corners with 4 Ag.", "The relaxed crystal is itself among the listed phases, one from Alexandria.", "No moments survive from a start with parallel spins.", "The band gap is indirect, from a point near k = (0.45, 0.45, 0) to Γ. The least direct gap lies at Γ. Here k is in the reciprocal axes of the conventional cell."]}, "run_times": {"relaxation_and_ground_state": ["The learned potential PET-MAD, first guess at the structure, which DFT may not use (9 atoms): 10 s on 4 vCPUs (AMD EPYC).", "r²SCAN+rVV10 single point, 2 runs (9 atoms): 16 s (36 k-points, spin-polarised) and 19 s (200 k-points) on 4 vCPUs (AMD EPYC).", "r²SCAN+rVV10 relaxation (9 atoms, 36 k-points, 5 steps): 20 s on 4 vCPUs (AMD EPYC).", "r²SCAN+rVV10 single point with band energies, 3 runs (9 atoms, 36 k-points): from 13 s (bands at 14 k-points) to 19 s (bands at 50 k-points) on 4 vCPUs (AMD EPYC), summing to 46 s.", "Together these used 7.4 vCPU-minutes."]}}